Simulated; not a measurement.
{"formula": "RuP2", "space_group": "Pnnm", "property": "relaxed structure and ground state", "method": {"name": "r²SCAN", "program": "dft", "in_general": "The crystal is relaxed with density functional theory in a plane-wave PAW code, using r²SCAN, a meta-GGA functional, with spin. DFT starts from a learned potential's guess (PET-MAD or PET-OMat) where that lies near the starting structure, and from the starting structure too where the guess goes far. A few collinear magnetic orders are tried wherever a moment survives, and the relaxation keeps the starting symmetry unless such an order lowers it. All this is at 0 K, for perfectly ordered crystals, without zero-point energy, spin–orbit coupling, a Hubbard U or long-range dispersion forces."}, "structure": {"cell": {"a": 5.116, "b": 5.902, "c": 2.896}, "sites": [["Ru", "2a", 0, 0, 0], ["P", "4g", 0.1628, 0.3736, 0]], "relaxed_in": "r²SCAN", "starting_structure": "a measured one from the Crystallography Open Database", "before_relaxation": {"space_group": "Pnnm", "cell": {"a": 5.117, "b": 5.892, "c": 2.871}, "sites": [["Ru", "2a", 0, 0, 0], ["P", "4g", 0.1617, 0.3727, 0]]}}, "values": {"volume_Å3_per_atom": 14.58, "density_g_per_cm3": 6.19, "formation_energy_eV_per_atom": -0.69, "cohesive_energy_eV_per_atom": 5.05, "band_gap_eV": 0.62, "least_direct_gap_eV": 1.12, "magnetic_order": "none"}, "measured": ["Measured at an unlisted temperature: a = 5.117 Å, b = 5.892 Å and c = 2.871 Å (Acta Chemica Scandinavica A 31, 253, 1977; COD 9009913). The relaxed volume is 1.0% larger. In the measured cell, the relaxed fractional coordinates put every atom within 0.01 Å of its measured place."], "notes_on_the_results": {"notes": ["Relaxed RuP₂: space group Pnnm, 6 atoms in the primitive cell, 14.58 Å³ per atom, 6.19 g/cm³", "Neighbours: Ru has 6 P (2 at 2.36 and 4 at 2.37 Å) and 2 Ru at 2.90 Å [RuP₆ octahedron, angles 75 to 105°]. P has 1 P at 2.24 Å and 3 Ru (1 at 2.36 and 2 at 2.37 Å).", "Formation energy: −0.690 eV per atom, from hcp Ru (space group P6_3/mmc) and black P (space group Cmce; measured enthalpies usually start from red P or else from white P, which lies higher).", "Magnetism: no moments survive from a start with parallel spins.", "Band gap (r²SCAN): 0.62 eV, indirect, from a point near k = (0.49, 0.5, 0.14) to a point near k = (0, 0, 0.22). The least direct gap is 1.12 eV, at a point near k = (0, 0.27, 0.24). Here k is in the reciprocal axes of the conventional cell."]}, "run_times": {"this_calculation": ["r²SCAN single point, 3 runs (6 atoms): from 6 s (108 k-points, spin-polarised) to 8 s (480 k-points) on 4 vCPUs (Intel Xeon), summing to 21 s.", "r²SCAN relaxation (6 atoms, 216 k-points, 6 steps): 11 s on 4 vCPUs (Intel Xeon).", "r²SCAN single point with band energies, 3 runs (6 atoms, 270 k-points): from 7 s (bands at 43 k-points) to 9 s (bands at 257 k-points) on 4 vCPUs (Intel Xeon), summing to 23 s.", "Together these used 3.7 vCPU-minutes."]}}